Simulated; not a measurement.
{"formula": "Ni", "space_group": "Fm-3m", "property": "the elastic constants, and the bulk, shear and Young's moduli", "method": {"name": "small strains, starting from the crystal as relaxed in vdW-DF3-opt2", "program": "VASP 6.6.1", "run_in": "vdW-DF3-opt2", "as_run": ["VASP strained the relaxed crystal, in vdW-DF3-opt2."], "in_general": "The cell is strained slightly along each independent direction, its atoms are relaxed, and the elastic constants are read from the stresses, in the ground state's own method and magnetic order. The moduli are Hill's means for a dense polycrystal at 0 K. They say how a perfect crystal gives at first, and nothing of when it yields or breaks. Our DFT code, VASP or ABINIT gives the forces and stresses, and our own scripts fit the constants to them. Outside our DFT code they also relax the atoms, and they correct VASP's stress for its cutoff."}, "notes": ["VASP strained the relaxed crystal, in vdW-DF3-opt2."], "structure": {"cell": {"a": 3.491}, "sites": [["Ni", "4a", 0, 0, 0]], "relaxed_in": "vdW-DF3-opt2", "starting_structure": "a measured one from the Crystallography Open Database"}, "values": {"bulk_modulus_in_GPa": 211, "shear_modulus_in_GPa": 100, "Young's_modulus_in_GPa": 258}, "notes_on_the_results": {"notes": ["Elastic constants in GPa (atoms relaxed under strains of about 2%): C₁₁ = 294, C₁₂ = 169, C₄₄ = 136.", "A polycrystal, by Hill's mean: bulk modulus 211 GPa, shear modulus 99.5 GPa, Young's modulus 258 GPa, Poisson's ratio 0.30."]}, "run_times": {"this_calculation": ["The learned potential PET-OMat, finite-difference Hessian to precondition DFT's relaxation, 3 runs (1 atom): 1 s each on 4 vCPUs (Intel Xeon), summing to 3 s.", "VASP, vdW-DF3-opt2 relaxation in a fixed cell for the elastic constants, 3 runs (1 atom, 33×33×33 k-mesh, spin-polarised, 1 step): 27 s to 4.0 min each on 16 vCPUs (AMD EPYC), summing to 6.8 min.", "Together these used 1.8 vCPU-hours."]}}